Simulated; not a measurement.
{"formula": "VSi2", "space_group": "P6_422", "property": "relaxed structure and ground state", "method": {"name": "r²SCAN", "program": "dft", "in_general": "The crystal is relaxed with density functional theory in a plane-wave PAW code, using r²SCAN, a meta-GGA functional, with spin. DFT starts from a learned potential's guess (PET-MAD or PET-OMat) where that lies near the starting structure, and from the starting structure too where the guess goes far. A few collinear magnetic orders are tried wherever a moment survives, and the relaxation keeps the starting symmetry unless such an order lowers it. All this is at 0 K, for perfectly ordered crystals, without zero-point energy, spin–orbit coupling, a Hubbard U or long-range dispersion forces.", "caveats": ["In our tests r²SCAN made most magnetic metals' net moments too large, a few by over half. A weak moment can be several times too large, and even a large one may not be real."]}, "notes": ["In our tests r²SCAN made most magnetic metals' net moments too large, a few by over half. A weak moment can be several times too large, and even a large one may not be real."], "caution": "Some of these results are doubtful; see the notes after them.", "structure": {"cell": {"a": 4.53, "c": 6.325}, "sites": [["V", "3c", 0.5, 0, 0], ["Si", "6i", 0.1626, 0.3252, 0]], "relaxed_in": "r²SCAN", "starting_structure": "a measured one from the Crystallography Open Database", "before_relaxation": {"space_group": "P6_422", "cell": {"a": 4.573, "c": 6.374}, "sites": [["V", "3c", 0.5, 0, 0], ["Si", "6i", 0.1626, 0.3252, 0]]}}, "values": {"volume_Å3_per_atom": 12.49, "density_g_per_cm3": 4.75, "formation_energy_eV_per_atom": -0.465, "cohesive_energy_eV_per_atom": 5.13, "band_gap_eV": 0.0, "magnetic_order": "ferromagnetic", "net_spin_moment_μB_per_formula_unit": 0.19, "largest_atomic_spin_moment_μB": 0.18}, "measured": ["Measured at an unlisted temperature: a = 4.573 Å and c = 6.374 Å (Materials Research Society Symposia Proceedings 646 N4.3.1, 2001; COD 1532198). The relaxed volume is 2.6% smaller. In the measured cell, the relaxed fractional coordinates put every atom within 0.01 Å of its measured place."], "notes_on_the_results": {"notes": ["Relaxed VSi₂: space group P6_422, 9 atoms in the primitive cell, 12.49 Å³ per atom, 4.75 g/cm³", "Neighbours: V has 10 Si (4 at 2.49, 4 at 2.60 and 2 at 2.65 Å) and 4 V at 3.09 Å. Si has 5 Si (2 at 2.46, 1 at 2.55 and 2 at 2.65 Å) and 5 V (2 at 2.49, 2 at 2.60 and 1 at 2.65 Å).", "Formation energy: −0.465 eV per atom, from bcc V (space group Im-3m) and Si (space group Fd-3m).", "Cohesive energy: 5.13 eV per atom, from free atoms. The elements' own are V 4.67, Si 4.67. The calculated values leave out spin–orbit coupling.", "Magnetism: undecided, since the lowest states are too close to rank with confidence. The results here are for one of them, which is ferromagnetic, with a net moment of 0.19 μB per formula unit (μ₀M = 0.060 T). The moments within atomic spheres, whose radii are about 0.4 of each atom's shortest bond and so grow with it, are V 0.18 μB. DFT often gives a metal weak moments that the real one lacks, so these may not be real.", "This is the lowest state found from seven collinear starts. On the structure relaxed from parallel spins, rougher runs with fewer k-points give the states these energies in meV per V: parallel, 0; no moments, +0.7. With each relaxed and with the full k-points, the best other state lies 1.1 meV per V higher.", "Band gap (r²SCAN): none, so it is a metal. The density of states at the Fermi level, averaged over about 0.1 eV, is 0.52 per eV per atom. Its spin polarisation is 16%, in favour of the majority spin."]}, "run_times": {"this_calculation": ["r²SCAN single point, 9 runs: from 7 s (9 atoms, 384 k-points, light settings) to 83 s (9 atoms, 968 k-points, spin-polarised) on 4 vCPUs, summing to 5.8 min.", "r²SCAN single point, 3 runs (18 atoms, 192 k-points, spin-polarised, light settings): 34 to 47 s each on 16 vCPUs, summing to 2.0 min.", "r²SCAN relaxation (9 atoms, 384 k-points, 4 steps): 19 s on 4 vCPUs (AMD EPYC).", "r²SCAN relaxation (9 atoms, 968 k-points, 4 steps): 19 s on 16 vCPUs (Intel Xeon).", "r²SCAN single point with band energies (9 atoms, 968 k-points, bands at 182 k-points, spin-polarised): 19 s on 16 vCPUs (AMD EPYC).", "Together these used 67 vCPU-minutes."]}}